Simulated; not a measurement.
{"formula": "CrTi3S6", "space_group": "P-31c", "property": "relaxed structure and formation energy", "method": {"name": "r²SCAN", "program": "dft", "known_error": "On magnetic metals in our tests, it missed measured formation enthalpies by 0.08 eV per atom and volumes by 2% on average. Its competing phases and elements may have used any of our builds. Put on one zero, their energies agreed within 0.13 meV per atom in nine of ten, but about one magnetic run in fifty ended in another state."}, "notes": ["A learned potential took the relaxation's first steps, and DFT finished it. No distortion of lower symmetry was looked for, except any that an order of spins or orbitals brings, so the crystal may be unstable against one.", "The hull is built from a list of measured and predicted phases of these elements, in the same method. Most of those were relaxed by a learned potential and then loosely by DFT, which in a few left the potential's cell as it was.", "In our tests the cohesive energies of 22 transition metals missed by 0.4 eV per atom on average, and a compound carries its elements' errors in proportion.", "The states at the Fermi level are averaged over about 0.1 eV.", "A label such as Ti1 counts that element's sites, in the structure's order.", "Without a U, r²SCAN can turn an insulating sulfide or selenide with moments into a metal, as r²SCAN did GaV₄S₈ in our tests, though most such metals had no gap in HSE06 either.", "r²SCAN can give a metal moments that are too large, or that the real one lacks, and can choose the wrong order."], "structure": {"cell": {"a": 5.915, "c": 11.682}, "sites": [["Cr", "2c", "1/3", "2/3", 0.25], ["Ti", "2b", 0, 0, 0], ["Ti", "4f", "1/3", "2/3", 0.508], ["S", "12i", 0.0065, 0.3362, 0.1236]], "relaxed_in": "r²SCAN", "before_relaxation": {"source": "a calculated one from the Open Quantum Materials Database", "space_group": "P-31c", "cell": {"a": 5.862, "c": 11.484}, "sites": [["Cr", "2c", "1/3", "2/3", 0.25], ["Ti", "2b", 0, 0, 0], ["Ti", "4f", "1/3", "2/3", 0.503], ["S", "12i", 0.0028, 0.3343, 0.128]]}}, "values": {"formation_energy_eV_per_atom": -1.49, "energy_above_hull_meV_per_atom": 2, "cohesive_energy_eV_per_atom": 5.02, "band_gap_eV": 0.0, "states_at_fermi_level_per_eV_per_atom": 0.42, "unenhanced_sommerfeld_coefficient_mJ_per_K2_per_mol_of_atoms": 1.0, "density_g_per_cm3": 3.64, "volume_Å3_per_atom": 17.7, "magnetic_order": "antiferromagnetic", "kind_of_order_is_decided_in_this_method": true, "net_moment_μB_per_formula_unit": 0.0, "dimensions_of_bonding": 3, "is_polar": false, "nearest_neighbours_Å": {"Ti–S": 2.41, "Cr–S": 2.44}, "neighbours": {"Cr": "6 S at 2.44 Å and 2 Ti at 3.01 Å [CrS₆ octahedron, angles 87 to 93°]", "Ti1": "6 S at 2.44 Å [TiS₆ octahedron]", "Ti2": "6 S (3 at 2.41 and 3 at 2.48 Å) and 1 Cr at 3.01 Å [TiS₆ octahedron, angles 86 to 92°]", "S": "3 Ti (1 at 2.41, 1 at 2.44 and 1 at 2.48 Å) and 1 Cr at 2.44 Å"}, "shortest_distances_of_other_pairs_Å": {"Ti–Ti": 3.42}, "lowest_mixture_of_other_formulas": [{"formula": "Ti2S3", "space_group": "Cc", "share_of_atoms": 0.75, "formation_energy_eV_per_atom": -1.641, "structure_is_by_analogy": true}, {"formula": "Cr2S3", "space_group": "R-3", "share_of_atoms": 0.25, "formation_energy_eV_per_atom": -1.044, "structure_is_from": "the Materials Project"}], "energy_above_that_mixture_meV_per_atom": 2}, "measured": ["Measured on Cr0.3333TiS2 (alloy): Sommerfeld coefficient 21 mJ/(K²·mol of atoms).", "Measured on CrTi3S6 (phase not stated): saturation moment per atom 0.073 μB (saturation moment, per intercalated metal atom)."], "notes_on_the_results": {"notes": ["Through its 6 S, Cr shares faces with 2 Ti, and corners with 12 Ti. Through its 6 S, Ti1 shares edges with 6 Ti, and corners with 6 Cr. Through its 6 S, Ti2 shares a face with 1 Cr, edges with 6 Ti, and corners with 3 Cr.", "The formation energy is relative to antiferromagnetic bcc Cr, ω-Ti (lower in r²SCAN than its usual form) and orthorhombic S₈.", "Another structure of this formula, one from Alexandria in space group R-3, is level with the crystal, and has nearly the same volume."]}, "run_times": {"relaxation_and_ground_state": ["The learned potential PET-OMat, first guess at the structure, which DFT may not use (20 atoms): 9 s on 4 vCPUs (Intel Xeon).", "r²SCAN single point, 4 runs (20 atoms): from 9 s (108 k-points, light settings) to 17 s (32 k-points, spin-polarised) on 4 vCPUs (AMD EPYC), summing to 54 s.", "r²SCAN single point, 13 runs (spin-polarised): from 5 s (20 atoms, 48 k-points, light settings) to 54 s (40 atoms, 72 k-points, light settings) on 16 vCPUs, summing to 3.8 min.", "r²SCAN relaxation, 2 runs (20 atoms, 150 k-points, spin-polarised): 26 s (7 steps) and 35 s (5 steps) on 16 vCPUs.", "r²SCAN single point with band energies (20 atoms, 324 k-points, bands at 98 k-points, spin-polarised): 34 s on 16 vCPUs (AMD EPYC).", "Together these used 91 vCPU-minutes."]}}